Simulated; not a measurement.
{"formula": "SnMoO2", "space_group": "P2/c", "property": "Mössbauer parameters", "of": {"nucleus": "119Sn"}, "method": {"name": "r²SCAN", "program": "our DFT code", "known_error": "In our tests its isomer shifts missed 27 measured ones by 0.12 mm/s on average, and its splittings were typically a quarter off, and too large for tin(II)."}, "notes": ["The parameters are for atoms at rest. Velocities are for the γ ray of 23.87 keV. They are calculated without the U, on the structure and in the magnetic order that r²SCAN+U gave. The splitting has the sign of eQVzz, for the excited level's tabulated quadrupole moment Q of −132 mb (Stone, IAEA, INDC(NDS)-0833, 2021).", "The hyperfine field rests on the calculated magnetic order, leaves out its orbital and dipolar parts, and isn't given as a value. At Sb in Pd₂MnSb it was 15% too large (Phys. Rev. C 13, OSTI 7362589).", "The isomer shift is against CaSnO₃ or SnO₂, from the density at the nucleus by a straight line that is fitted to the measured shifts of 27 sites. How well it ranks similar crystals hasn't been tested.", "Spin–orbit coupling is left out, which can move the gradients at and beside Sn. In our tests it moved some heavy elements' by next to nothing, and Bi's in Bi₂Se₃ by over half.", "The gradients are those of the magnetic state, whose order, uneven filling of the orbitals or slight distortion can give a site a gradient or an asymmetry that the structure's symmetry forbids.", "The remaining notes are on the crystal's structure and ground state.", "In r²SCAN+U, our DFT code puts Mo₂O₃, of which our lists have no measured sample, 0.2 eV per Mo below a mixture of Mo and MoO₂, with the metal at its fitted energy. VASP, whose U acts on other orbitals, puts it 0.1 eV above. So the energy of a reaction in which trivalent Mo changes its valence is unsure by a few tenths of an eV per Mo, which can bear on the energy above the hull.", "r²SCAN+U can choose the wrong magnetic order, or give one to a crystal that really has none."], "caution": "The crystal's structure or ground state is in some doubt; see the notes after the results.", "structure": {"cell": {"a": 6.979, "b": 3.209, "c": 5.638, "beta": 105.93}, "sites": [["Sn", "2e", 0, 0.2384, 0.25], ["Mo", "2f", 0.5, 0.7386, 0.25], ["O", "4g", 0.3418, 0.2381, 0.3656]], "relaxed_in": "r²SCAN+U (U = 2.7 eV on Mo)", "starting_structure": "a calculated one from the Alexandria database"}, "values": {"sites": {"Sn": {"isomer_shift_mm_per_s": 2.85, "quadrupole_splitting_mm_per_s": -1.31, "Vzz_1e21_V_per_m2": 15.8, "asymmetry": 0.06, "Vzz_axis": "towards a neighbouring O", "contact_hyperfine_field_T": null}}}, "ground_state": {"method": "r²SCAN+U", "program": "our DFT code", "energy_above_hull_meV_per_atom": 75, "magnetic_order": "antiferromagnetic"}, "notes_on_the_results": {"notes": ["At Sn the calculation gives a contact hyperfine field of zero.", "By Löwdin's projections, Sn's valence shell holds 1.58 s and 1.95 p electrons, of which the p orbital along the axis of Vzz holds 0.42 electrons, and the two across it 0.76 each on average. These counts move charge from anions to cations, so they compare only between sites with like neighbours, and to about 0.03 electron. In our tests such counts followed large changes of a gradient, but not always those of about 10%. In a few test crystals an s electron was worth about +3.6 mm/s of shift, and a p electron −0.4.", "The remaining notes are on the crystal's structure and ground state.", "The crystal's relaxation began in space group C2/m with 4 atoms in the primitive cell, and didn't keep that symmetry.", "The electrons with a U may settle in several states, and this is the lowest that a search found in this cell.", "A U works against bonds between atoms of Mo or W, and favours moments in their place. In this crystal, atoms of Mo or W have moments, and their polyhedra share edges or faces. Not all such neighbours really bond. But if these do, their moments, their couplings and the gap may be false, and a form with shorter bonds may be more stable. An oxide may also seem much more stable than it is: of 36 with such moments, the U lowered the energy above the hull in 28, and by over 100 meV per atom in 11.", "The crystal comes out as a metal with its U, which suits insulators: a U favours moments, and an order of charges or orbitals that would open a gap can be missed."]}, "run_times": {"this_property": ["Our DFT code, r²SCAN single point (16 atoms, 48 k-points, spin-polarised): 34 s on 4 vCPUs (AMD EPYC).", "Our DFT code, r²SCAN single point (16 atoms, 384 k-points, spin-polarised): 47 s on 16 vCPUs (AMD EPYC).", "Our DFT code, r²SCAN single point (16 atoms, 384 k-points, spin-polarised): 17 s on 16 vCPUs (AMD EPYC).", "Our DFT code, r²SCAN single point with electric field gradients, 2 runs (16 atoms, spin-polarised): 24 s (384 k-points) and 50 s (800 k-points) on 16 vCPUs (AMD EPYC).", "Together these used 39 vCPU-minutes."]}}